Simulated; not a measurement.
{"formula": "NH4Ni(HCO2)Cl2", "space_group": "C2/c", "property": "band gap", "method": {"name": "HSE06, without phonons or spin–orbit coupling", "program": "dft", "known_error": "In our tests on 44 magnetic insulators of 3d metals, HSE06 missed the measured gap, mostly an edge of absorption, by 0.7 eV on average, and was usually too wide."}, "notes": ["The least direct gap is taken within one spin.", "HSE06's band edges were sought on its k-mesh, at points where the ground state's bands lie at or near their edges, and where its own levels pointed to a narrower gap. So a place that symmetry doesn't fix is usually taken from those bands, and is only rough.", "Excitations within a partly filled d shell can absorb light far below this gap.", "Coordinates of k are in the reciprocal axes of the conventional cell.", "The remaining notes are on the crystal's structure and ground state.", "r²SCAN+U+rVV10 can choose the wrong magnetic order, or give one to a crystal that really has none."], "caution": "The crystal's structure or ground state is in some doubt; see the notes after the results.", "structure": {"cell": {"a": 7.483, "b": 11.311, "c": 6.734, "beta": 107.79}, "sites": [["N", "4e", 0, 0.3217, 0.25], ["H", "4e", 0, 0.6798, 0.25], ["H", "8f", 0.0171, 0.2688, 0.3805], ["H", "8f", 0.1139, 0.3756, 0.269], ["Ni", "4a", 0, 0, 0], ["C", "4e", 0, 0.7769, 0.25], ["O", "8f", 0.0099, 0.1736, 0.5863], ["Cl", "8f", 0.2328, 0.0431, 0.3285]], "relaxed_in": "r²SCAN+U+rVV10 (U = 2.4 eV on Ni)", "starting_structure": "a calculated one from the Materials Project"}, "values": {"band_gap_eV": 4.34, "gap_type": "between opposite spins", "valence_top_at": "zone-boundary point k = (0, 1, 0)", "conduction_bottom_at": "near k = (0.61, 0.08, −0.4)", "least_direct_gap_eV": 5.2, "least_direct_gap_at": "near k = (0.33, 0.33, 0.33)", "sizes_of_the_largest_moments_within_atomic_spheres_μB": {"Ni": 1.68}}, "ground_state": {"method": "r²SCAN+U+rVV10", "program": "dft", "energy_above_hull_meV_per_atom": 50, "band_gap_eV": 3.2, "magnetic_order": "ferromagnetic", "kind_of_order_is_decided_in_this_method": false}, "notes_on_the_results": {"notes": ["The valence top is in the majority spin, and the conduction bottom in the other.", "The remaining notes are on the crystal's structure and ground state.", "The magnetic order is undecided, since the lowest states are too close to rank with confidence.", "The gap depends on the order: in r²SCAN+U+rVV10 and on the same k-points, another state, with opposed spins and no net moment, has a gap that is 0.24 eV wider."]}, "run_times": {"this_property": ["HSE06 single point with band energies (24 atoms, 3×3×3 k-mesh, bands at 9 k-points, spin-polarised): 51 s on 16 vCPUs (AMD EPYC)."]}}